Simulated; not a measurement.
{"formula": "C12H12NaO12Tb", "space_group": "C222_1", "property": "Bader charges", "method": {"name": "r²SCAN+rVV10, with Bader's analysis of the density", "program": "our DFT code", "known_error": "In our tests on ten compounds of lanthanides with 4f in the core, our DFT code's charge on the lanthanide was 0.03 to 0.08 e higher than VASP's, and no other element's differed by more."}, "notes": ["Sites are numbered by element in the order of the structure's list, and are given only where an element's atoms differ by 0.05 e or more.", "A Bader charge is not an oxidation state: in a salt it's usually smaller, and in an alloy it also counts how the atoms share the space.", "Our own script averages the atoms' charges, and gives any maximum of the density on a bond between two like atoms of a non-metal or metalloid to those atoms.", "The remaining notes are on the crystal's structure and ground state.", "Tb is calculated as trivalent, with its 4f electrons held in the core, so their moment and levels are left out. Its PAW file is pslibrary's, regenerated with an added f projector that was set by agreement with VASP.", "Tb's filled 4f level can really lie above the anions' bands, and narrow the gap greatly.", "The gap in r²SCAN+rVV10 is usually too narrow, unless a real 4f level lies inside it."], "structure": {"cell": {"a": 6.792, "b": 30.317, "c": 7.408}, "sites": [["Na", "4b", 0, 0.1413, 0.25], ["Tb", "4b", 0, 0.6953, 0.25], ["H", "8c", 0.1111, 0.3494, 0.3819], ["H", "8c", 0.1083, 0.0987, 0.9118], ["H", "8c", 0.1197, 0.1038, 0.596], ["H", "8c", 0.2228, 0.2909, 0.2284], ["H", "8c", 0.185, 0.0309, 0.7621], ["H", "8c", 0.185, 0.0512, 0.2419], ["C", "4b", 0, 0.415, 0.25], ["C", "4b", 0, 0.4642, 0.25], ["C", "4b", 0, 0.5558, 0.25], ["C", "4b", 0, 0.6046, 0.25], ["C", "8c", 0.0916, 0.2863, 0.3119], ["C", "8c", 0.1076, 0.2429, 0.4128], ["C", "8c", 0.1782, 0.4671, 0.7451], ["C", "8c", 0.1778, 0.4873, 0.2566], ["O", "8c", 0.0095, 0.1007, 0.5141], ["O", "8c", 0.042, 0.2418, 0.5704], ["O", "8c", 0.0779, 0.3205, 0.4422], ["O", "8c", 0.1595, 0.3947, 0.2831], ["O", "8c", 0.1616, 0.3743, 0.7533], ["O", "8c", 0.1821, 0.2103, 0.332]], "relaxed_in": "r²SCAN+rVV10", "starting_structure": "a measured one from the Crystallography Open Database"}, "values": {"mean_charges_e": {"Na": 0.91, "Tb": 2.3, "H": 0.36, "C": 0.64, "O": -1.27}, "charges_of_unlike_sites_e": {"H1": 0.65, "H2": 0.62, "H3": 0.6, "H4": 0.12, "H5": 0.07, "H6": 0.1, "C1": 1.68, "C2": -0.02, "C3": -0.03, "C4": 1.66, "C5": 0.49, "C6": 1.75, "C7": -0.01, "C8": -0.01, "O1": -1.24, "O2": -1.27, "O3": -1.23, "O4": -1.28, "O5": -1.29, "O6": -1.31}, "mean_basin_volumes_Å3": {"Na": 8.7, "Tb": 13.2, "H": 4.0, "C": 8.4, "O": 16.5}}, "ground_state": {"method": "r²SCAN+rVV10", "program": "our DFT code", "energy_above_hull_meV_per_atom": 134, "magnetic_order_without_4f_moments": "none"}, "notes_on_the_results": {"notes": ["The basins leave out 4% of the cell, where the density is under 0.001 electrons per bohr³."]}, "run_times": {"this_property": ["Our DFT code, r²SCAN+rVV10 single point with Bader charges (76 atoms, 60 k-points): 54 s on 16 vCPUs (AMD EPYC)."]}}